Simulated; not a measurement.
{"formula": "Hf3Co8Ga", "space_group": "R3m", "property": "Bader charges", "method": {"name": "r²SCAN, with Bader's analysis of the density", "program": "our DFT code", "known_error": "In our tests on over 100 crystals, our DFT code's and VASP's mean charges of an element differed by 0.01 e in the median, and by about 0.3 e at most, in perchlorates, where our DFT code's match a calculation with all the electrons."}, "notes": ["Sites are numbered by element in the order of the structure's list, and are given only where an element's atoms differ by 0.05 e or more.", "A Bader charge is not an oxidation state: in a salt it's usually smaller, and in an alloy it also counts how the atoms share the space.", "Our own script averages the atoms' charges, and gives any maximum of the density on a bond between two like atoms of a non-metal or metalloid to those atoms.", "Electrons between the atoms, as in an electride, count as an atom's unless the density has a maximum there.", "The values leave out spin–orbit coupling.", "The remaining notes are on the crystal's structure and ground state.", "r²SCAN puts the magnetic metals Cr, Fe and Co too low in energy beside many of their compounds, so one that has been made can seem unstable, most of all where that element is among its competing phases.", "r²SCAN can give a metal moments that are too large, or that the real one lacks, and can choose the wrong order."], "values": {"mean_charges_e": {"Hf": 1.49, "Co": -0.55, "Ga": -0.03}, "charges_of_unlike_sites_e": {"Hf1": 1.54, "Hf2": 1.46, "Hf3": 1.47, "Co1": -0.45, "Co2": -0.64, "Co3": -0.59, "Co4": -0.53}, "mean_basin_volumes_Å3": {"Hf": 13.3, "Co": 13.0, "Ga": 14.7}}, "structure": {"cell": {"a": 4.826, "c": 23.633}, "sites": [["Hf", "3a", 0, 0, 0], ["Hf", "3a", 0, 0, 0.1274], ["Hf", "3a", 0, 0, 0.5096], ["Co", "3a", 0, 0, 0.3168], ["Co", "3a", 0, 0, 0.8166], ["Co", "9b", 0.1662, 0.8338, 0.3996], ["Co", "9b", 0.1659, 0.8341, 0.8997], ["Ga", "3a", 0, 0, 0.6327]], "relaxed_in": "r²SCAN", "starting_structure": "a calculated one from the Alexandria database"}, "ground_state": {"method": "r²SCAN", "program": "our DFT code", "energy_above_hull_meV_per_atom": 58, "magnetic_order": "ferromagnetic"}, "run_times": {"this_property": ["Our DFT code, r²SCAN single point with Bader charges (12 atoms, 784 k-points, spin-polarised): 1.9 min on 16 vCPUs (AMD EPYC)."]}}